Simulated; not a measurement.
{"formula": "La4SeS5", "space_group": "Immm", "property": "relaxed structure and formation energy", "method": {"name": "r²SCAN+rVV10", "program": "dft", "known_error": "On compounds with a large volume per atom in our tests, it missed measured formation enthalpies by 0.06 eV per atom and volumes by 1.7% on average. Its competing phases and elements may have used one too. Put on one zero, their energies agreed within 0.13 meV per atom in nine of ten, but about one magnetic run in fifty ended in another state."}, "notes": ["A learned potential took the relaxation's first steps, and DFT finished it. No distortion of lower symmetry was looked for, except any that an order of spins or orbitals brings, so the crystal may be unstable against one.", "The hull is built from a list of measured and predicted phases of these elements, in the same method. Most of those were relaxed by a learned potential and then loosely by DFT, which in a few left the potential's cell as it was.", "A label such as La1 counts that element's sites, in the structure's order.", "The formation energy is relative to double hcp La, trigonal Se and orthorhombic S₈.", "Our list of phases has no other structure of this formula, so none was compared.", "The gap in r²SCAN+rVV10 is typically 20 to 30% too narrow, by our tests."], "structure": {"cell": {"a": 4.342, "b": 7.987, "c": 16.594}, "sites": [["La", "4g", 0, 0.2378, 0], ["La", "4i", 0, 0, 0.2885], ["Se", "2c", 0.5, 0.5, 0], ["S", "2b", 0, 0.5, 0.5], ["S", "8l", 0, 0.2698, 0.1679]], "relaxed_in": "r²SCAN+rVV10", "before_relaxation": {"source": "a calculated one from the Alexandria database", "space_group": "Immm", "cell": {"a": 4.358, "b": 8.03, "c": 16.623}, "sites": [["La", "4g", 0, 0.2378, 0], ["La", "4i", 0, 0, 0.2881], ["Se", "2c", 0.5, 0.5, 0], ["S", "2b", 0, 0.5, 0.5], ["S", "8l", 0, 0.2718, 0.1681]]}}, "values": {"formation_energy_eV_per_atom": -2.406, "energy_above_hull_meV_per_atom": 107, "cohesive_energy_eV_per_atom": 5.91, "band_gap_eV": 1.13, "gap_is_direct": true, "least_direct_gap_eV": 1.13, "density_g_per_cm3": 4.59, "volume_Å3_per_atom": 28.77, "magnetic_order": "none", "dimensions_of_bonding": 3, "is_polar": false, "nearest_neighbours_Å": {"La–S": 2.8, "La–Se": 3.02}, "neighbours": {"La1": "4 S (2 at 2.80 and 2 at 2.88 Å), 2 Se at 3.02 Å and 1 La at 3.80 Å [LaS₄Se₂ octahedron, angles 85 to 98°]", "La2": "6 S at 2.94 Å and 1 Se at 3.51 Å", "Se": "6 La (4 at 3.02 and 2 at 3.51 Å)", "S1": "4 La at 2.88 Å", "S2": "4 La (1 at 2.80 and 3 at 2.94 Å)"}, "lowest_mixture_of_other_formulas": [{"formula": "La2S3", "space_group": "Pnma", "share_of_atoms": 0.5, "formation_energy_eV_per_atom": -2.538, "structure_is_from": "the Materials Project"}, {"formula": "La2SeS2", "space_group": "Pnma", "share_of_atoms": 0.5, "formation_energy_eV_per_atom": -2.487, "structure_is_from": "our own calculations"}], "energy_above_that_mixture_meV_per_atom": 107}, "notes_on_the_results": {"notes": ["Through its 2 Se and 4 S, La1 shares edges with 8 La, and corners with 6 La (La–S/Se–La 128 to 180°). Through its 1 Se and 6 S, La2 shares edges with 10 La, and corners with 3 La.", "No moments survive from a start with parallel spins.", "The band gap is direct, at Γ. The conduction bands are as low at the zone-boundary point k = (0, 0, 1), to within 0.01 eV. Here k is in the reciprocal axes of the conventional cell."]}, "run_times": {"relaxation_and_ground_state": ["The learned potential PET-MAD, first guess at the structure, which DFT may not use (10 atoms): 15 s on 4 vCPUs (AMD EPYC).", "r²SCAN+rVV10 single point, 2 runs (10 atoms): 19 s (40 k-points, spin-polarised) and 19 s (135 k-points) on 4 vCPUs (AMD EPYC).", "r²SCAN+rVV10 relaxation (10 atoms, 40 k-points, 5 steps): 18 s on 4 vCPUs (AMD EPYC).", "r²SCAN+rVV10 single point with band energies, 2 runs (10 atoms, 40 k-points): 12 s (bands at 8 k-points) and 18 s (bands at 43 k-points) on 4 vCPUs (AMD EPYC).", "Together these used 6.7 vCPU-minutes."]}}